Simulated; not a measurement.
{"formula": "AgMnBrCl6", "space_group": "C2", "property": "effective masses", "method": {"name": "r²SCAN+U+rVV10 without spin–orbit coupling or phonons, as the bare bands' conductivity masses, averaged over each edge's carriers at 300 K", "program": "The DFT code and BoltzTraP2 26.3.1"}, "notes": ["A carrier's mass is the harmonic mean over directions.", "The distance to the next band is the least at one k-point, among the states within 0.1 eV of the edge.", "The moments are held in their order, which a real crystal may have lost at 300 K. Another order, even of nearly the same energy, can halve or double a heavy mass.", "Values are capped at 50 mₑ. A heavier mass is only rough, and the interpolation's noise can make it far too light.", "These masses can depend strongly on the U, and with the same U two codes differed by a quarter in one of our tests. Real carriers in such a crystal may hop as small polarons, which are left out.", "The remaining notes are on the crystal's structure and ground state.", "r²SCAN+U+rVV10 can choose the wrong magnetic order, or give one to a crystal that really has none."], "caution": "Some of these results are doubtful; see the notes after them.", "values": {"electron_mass_mₑ": 6.5, "electron_masses_by_direction_mₑ": {"along a": 2.8, "along b": 12, "normal to the ab plane": "over 50"}, "electron_density_of_states_mass_mₑ": 7.7, "effective_density_of_conduction_states_at_300_K_per_cm3": 5.4e+20, "distance_to_the_next_conduction_band_of_its_spin_eV": 0.28, "hole_mass_mₑ": 3.1, "hole_masses_by_direction_mₑ": {"at 14° from c": 1.6, "along b": 3.5, "at 14° from the normal to the bc plane": 12}, "hole_density_of_states_mass_mₑ": 4.6, "effective_density_of_valence_states_at_300_K_per_cm3": 2.5e+20, "distance_to_the_next_valence_band_of_its_spin_eV": 0.15}, "structure": {"cell": {"a": 6.578, "b": 10.619, "c": 7.425, "beta": 90.67}, "sites": [["Ag", "2a", 0, 0, 0], ["Mn", "2a", 0, 0.3269, 0], ["Br", "2b", 0, 0.4907, 0.5], ["Cl", "4c", 0.1283, 0.1652, 0.7999], ["Cl", "4c", 0.1307, 0.4983, 0.8013], ["Cl", "4c", 0.198, 0.8328, 0.8425]], "relaxed_in": "r²SCAN+U+rVV10 (U = 1.7 eV on Mn)", "starting_structure": "a calculated one from the Alexandria database"}, "ground_state": {"method": "r²SCAN+U+rVV10", "program": "dft", "energy_above_hull_meV_per_atom": 61, "magnetic_order": "antiferromagnetic"}, "notes_on_the_results": {"notes": ["Electrons: 2.76 mₑ along a, 12.4 along b and 57 normal to the ab plane, with a harmonic mean of 6.52. Their density-of-states mass, with all bands and valleys, is 7.73 mₑ. At the edge's own wavevector, the next band of its spin lies 0.44 eV higher. Among the states within 0.1 eV of the edge, that vertical distance falls to about 0.28 eV.", "The gap of these bands, 0.23 eV, is well under HSE06's, 1.09, but HSE06 can overstate the gaps of such compounds, so either may be the nearer.", "The real crystal may be a metal, without these band edges.", "The magnetic cell is twice as large as the crystal's primitive cell. That folds the bands, so the next band can be the same one, brought from another wavevector.", "The remaining notes are on the crystal's structure and ground state.", "The crystal has moments on Ag, which has no U, and in our tests on such compounds so narrow a gap in r²SCAN+U+rVV10 was typically a seventh of HSE06's."], "on_the_method": {"known_error": "We have no test on magnets or on bands as narrow as its electrons' and holes', whose masses depend strongly on the functional and the U, and whose real carriers often hop as small polarons."}}, "run_times": {"this_property": ["r²SCAN+U+rVV10 single point with band energies, 6 runs (18 atoms, 192 k-points, spin-polarised): from 34 s (bands at 39 k-points) to 5.6 min (bands at 320 k-points) on 16 vCPUs, summing to 18 min.", "BoltzTraP2, band interpolation and Boltzmann transport (18 atoms, 12 bands, 364 irreducible k-points): 4 s on 4 vCPUs (Intel Xeon).", "Together these used 4.7 vCPU-hours."]}}